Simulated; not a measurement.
{"formula": "Cs3Sc2NpTe6", "space_group": "C2/m", "property": "orbital make-up of the electronic states", "method": {"name": "r²SCAN+rVV10, with Löwdin's projections of the states", "program": "our DFT code", "known_error": "In our tests on 61 crystals, our DFT code and VASP agreed within 0.05 eV on a centre and 1 point on a share nine times in ten, but another choice of orbitals often changes a share by 10 to 60% of itself, and typically moves a centre by 0.1 eV, or by 0.3 for an early metal's d and 0.7 for a metal's p."}, "notes": ["Our DFT code projects the states on free atoms' orbitals, made orthogonal by Löwdin's method, and our own script averages over energy, so counts and shares are approximate.", "A shell's centre is the mean energy of the middle 80% of its filled states, over all its element's atoms, and its marks are the means around their 10% and 90% points. Its count includes its share of the bonds, so a formally empty shell has one too.", "Energies are from the valence-band top, and states are counted down to −12 eV, or −17 for Cs 5p, Sc 3d, Np 6d, Te 5s and Te 5p. A shell may have gaps between its marks, so its centre is a mean and needn't be a level. Weight in a distant band can pull a mark far out, and the centre too.", "In reality the 5f states of Np are much changed by spin–orbit coupling and by correlation, which are left out, so their figures are only a rough guide.", "The shares of the highest filled and the lowest empty state are means over any states that are degenerate with them. Those within 0.3 eV can differ, since a flatter band nearby can outweigh that state.", "The rest of the states lies in shells that aren't named, such as most elements' outer s, or in no orbital, as between the atoms. Most metals' empty p shells aren't projected on, so their neighbours' counts and shares take in part of that weight.", "The empty d shell of Cs isn't projected on, so the other atoms' shares take in part of that weight.", "The d shells of Sc and Np are wide enough to take in part of the neighbours' states, so their weight in the filled states can be too high.", "These states are calculated without spin–orbit coupling, which would split Cs 5p and Te 5p, and could mix or swap the make-up of the band edges.", "The remaining notes are on the crystal's structure and ground state.", "A partly filled 5f shell has several states in r²SCAN, and a calculation can end in one that is up to 0.1 eV per atom above the lowest, with another gap and another ranking of the magnetic orders.", "The ground state's moments on neptunium are the spins alone, without the orbital moments that spin–orbit coupling brings. The real moments on neptunium, and their order, may be quite different, or they may vanish.", "The ground state's band edges weren't searched for again with spin–orbit coupling, so its gap with that may be too wide. The ground state's two gaps alone don't show whether spin–orbit coupling has inverted the bands.", "With moments on an open 5f shell, the gap in r²SCAN+rVV10 was typically one to two thirds of HSE06's in our tests, both without spin–orbit coupling, which may narrow them.", "With spin–orbit coupling a gap in r²SCAN+rVV10 is usually too narrow, unless the bands are inverted, so it needn't be nearer the real one than the gap without.", "r²SCAN+rVV10 can choose the wrong magnetic order, or give one to a crystal that really has none."], "caution": "The crystal's structure or ground state is in some doubt; see the notes after the results.", "values": {"filled_shells": {"Cs 5p": {"electrons_per_atom": 6.0, "centre_eV": -9.35, "lower_mark_eV": -9.9, "upper_mark_eV": -9.1}, "Sc 3d": {"electrons_per_atom": 1.6, "centre_eV": -2.2, "lower_mark_eV": null, "upper_mark_eV": -1.3}, "Np 6d": {"electrons_per_atom": 2.0, "centre_eV": null, "lower_mark_eV": null, "upper_mark_eV": -1.6}, "Np 5f": {"electrons_per_atom": 4.2, "centre_eV": -0.49, "lower_mark_eV": -1.5, "upper_mark_eV": -0.2}, "Te 5s": {"electrons_per_atom": 1.8, "centre_eV": -10.69, "lower_mark_eV": -11.1, "upper_mark_eV": -9.4}, "Te 5p": {"electrons_per_atom": 4.8, "centre_eV": -2.17, "lower_mark_eV": -3.4, "upper_mark_eV": -1.1}}, "shares_within_0.3_eV_of_the_valence_band_top_percent": {"Np 5f": 71, "Te 5p": 23, "Sc 3d": 4, "the rest": 2}, "shares_within_0.3_eV_of_the_conduction_band_bottom_percent": {"Sc 3d": 57, "Np 6d": 17, "Te 5p": 5, "Np 5f": 2, "the rest": 18}, "shares_of_the_highest_filled_state_percent": {"Np 5f": 53, "Te 5p": 43, "Sc 3d": 2, "the rest": 1}, "shares_of_the_lowest_empty_state_percent": {"Sc 3d": 52, "Np 6d": 21, "Te 5p": 4, "the rest": 23}}, "structure": {"cell": {"a": 7.654, "b": 13.271, "c": 9.184, "beta": 106.22}, "sites": [["Cs", "2a", 0, 0, 0], ["Cs", "4g", 0, 0.3396, 0], ["Sc", "4h", 0, 0.1674, 0.5], ["Np", "2d", 0, 0.5, 0.5], ["Te", "4i", 0.2104, 0, 0.6843], ["Te", "8j", 0.2377, 0.3244, 0.6871]], "relaxed_in": "r²SCAN+rVV10", "starting_structure": "a calculated one from the Alexandria database"}, "ground_state": {"method": "r²SCAN+rVV10", "program": "our DFT code", "energy_above_hull_meV_per_atom": 0, "magnetic_order": "antiferromagnetic"}, "notes_on_the_results": {"notes": ["Part of Np 6d lies far down, among the s bands, which pull its lower mark down to −10.7 eV, and can pull its centre too, which comes out at −3.38 eV, so neither is given as a value.", "Part of Sc 3d lies far down, among the s bands, which pull its lower mark down to −6.3 eV, so that isn't given as a value.", "The highest energy at which Cs 5p holds most of the states is −8.92 eV, and the next band begins 4.95 eV above that.", "The remaining notes are on the crystal's structure and ground state.", "In its magnetic order, a distortion strains the crystal by up to 0.2%, which is averaged out in the structure that is given."]}, "run_times": {"this_property": ["Our DFT code, r²SCAN+rVV10 single point with density of states (24 atoms, 36 k-points, 240-point k-mesh for the density of states, spin-polarised): 31 min on 16 vCPUs (Intel Xeon)."]}}